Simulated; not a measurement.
{"formula": "TaNbP", "space_group": "Pnma", "property": "electric field gradients and quadrupole couplings", "method": {"name": "r²SCAN", "program": "dft", "known_error": "In our tests on 74 crystals, 83 quadrupole couplings of various elements lay typically 10% from the measured ones, and within 25% four times in five, though small ones can be far off."}, "notes": ["The gradients are for atoms at rest. Vzz is the tensor's principal value of largest size. A coupling is the size of eQVzz/h, for the isotope's tabulated quadrupole moment Q (Stone, IAEA, INDC(NDS)-0833, 2021).", "Spin–orbit coupling is left out, which can move the gradients at and beside Ta. In our tests it moved some heavy elements' by next to nothing, and Bi's in Bi₂Se₃ by over half."], "caution": "Some of these results are doubtful; see the notes after them.", "values": {"sites": {"Ta": {"Vzz_1e21_V_per_m2": -7.32, "asymmetry": 0.57, "isotope": "181Ta", "quadrupole_coupling_size_MHz": 561, "highest_NQR_line_MHz": 116}, "Nb": {"Vzz_1e21_V_per_m2": -1.1, "asymmetry": 0.22, "Vzz_axis": "at 63° to its shortest bond (to P)", "isotope": "93Nb", "quadrupole_coupling_size_MHz": 8.54, "highest_NQR_line_MHz": 1.42}, "P": {"Vzz_1e21_V_per_m2": 2.67, "asymmetry": 0.38}}}, "structure": {"cell": {"a": 6.667, "b": 3.443, "c": 8.25}, "sites": [["Ta", "4c", 0.1505, 0.25, 0.0573], ["Nb", "4c", 0.0228, 0.25, 0.6712], ["P", "4c", 0.2695, 0.25, 0.349]], "relaxed_in": "r²SCAN", "starting_structure": "a guess, made by putting other elements into another crystal's structure, and relaxing or resizing it with learned potentials"}, "ground_state": {"method": "r²SCAN", "program": "dft", "energy_above_hull_meV_per_atom": 57, "magnetic_order": "none"}, "notes_on_the_results": {"notes": ["By Löwdin's projections, Nb's d orbitals hold 4.41 electrons, and dxy + dx²−y² − (dxz + dyz)/2 − dz² is −0.10, with z along the axis of Vzz. These counts move charge from anions to cations, so they compare only between sites with like neighbours, and to about 0.03 electron. A positive imbalance makes Vzz more positive, but uneven p orbitals, which aren't counted, often outweigh it.", "At Ta and P, a coarser mesh of k-points may change the gradient by up to a quarter, or by 0.04 × 10²¹ V/m² where it is small."]}, "run_times": {"this_property": ["r²SCAN single point with electric field gradients (12 atoms, 980 k-points): 13 s on 16 vCPUs (AMD EPYC).", "r²SCAN single point with electric field gradients (12 atoms, 420 k-points): 20 s on 4 vCPUs (AMD EPYC).", "r²SCAN single point (12 atoms, 420 k-points): 33 s on 4 vCPUs (AMD EPYC).", "Together these used 7.0 vCPU-minutes."]}}